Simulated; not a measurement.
{"fragment": "CH2CH(CH)O", "formula": "C3H4O", "face": "Ir(100)", "about": "Part of a network of reactions for the thermal atomic layer deposition of Ir on itself. The slab was cut from the crystal at rev-vdW-DF2's lattice (a = 3.859 Å), and is 7.7 Å thick, with its lowest 60% of atoms held. In rev-vdW-DF2 its surface energy is 22% above that of the lowest face that was tried, (111). In rev-vdW-DF2's tests of this slab with Cl, CO and an adatom, a finer k-mesh than the energies' moved an energy of adsorption by up to 0.009 eV (0.5%), a wider cell (where the site was the same) by 0.02 eV (0.9%), and more held layers by 0.06 eV (3.3%), where the percentages are of those energies' mean size. This face is as it was cut. A real clean Ir(100) takes on a denser, nearly hexagonal top layer, which many adsorbates undo, and which wasn't calculated.", "method": "Plane-wave PAW DFT. rev-vdW-DF2 made the structures and vibrations, from starts that learned potentials proposed, and r²SCAN+rVV10, optB88-vdW and RPBE are single points on those structures. optB88-vdW is close kin to rev-vdW-DF2, so their agreement shows little, and RPBE has no dispersion, so it binds large fragments too weakly. A star marks what is adsorbed. Each fragment is alone in its cell on a clean face, where a film that grows is crowded and rough. Energies are electronic, with no zero-point energy unless they say so. The slab is Ir80, with its lowest 48 atoms held, in a cell of 1.19 nm² by 25 Å, with a dipole correction. Its k-mesh is 2×2 shifted for structures and 3×3 shifted for energies, which are extrapolated from a Gaussian smearing of 0.2 eV. Each energy had a search for lower electronic states. rev-vdW-DF2's also tested for a magnet, and the other methods have spin only where it found one. Free molecules and solids were relaxed in rev-vdW-DF2 too, in cells and meshes of their own, and each method has one cutoff for them and the slab. Atoms count as bonded within 1.22 times the sum of their covalent radii plus 0.1 Å, and hollows of different stacking aren't told apart. Wavenumbers are with the slab held still, so by the reduced mass the stretch of a bond to one of its atoms is too low, by up to about half where that atom is much the lighter.", "search": "The learned potential PET-MAD relaxed 112 starts, which were made by docking it at random sites. It then tried 64 changes to the lowest. Another learned potential relaxed 144 more starts. DFT relaxed 2 of the proposed structures.", "known_errors": ["Against 9 binding energies of H, O and small molecules on Ru, Rh and Ir, derived from measurements, the mean absolute error was 0.33 eV (29% of the mean size) in rev-vdW-DF2, 0.49 (43%) in r²SCAN+rVV10, 0.33 (29%) in optB88-vdW and 0.29 (25%) in RPBE. In rev-vdW-DF2, all of them were too strong. RPBE's error is mostly that of NH₃ and two alkanes, which it binds too weakly or not at all. In rev-vdW-DF2, 7 differences between them of over 0.2 eV (0.61 on average) were 25% off, and 100% had the right sign. So rev-vdW-DF2 missed our pass mark (0.2 eV and 25%, with differences under 50% off and 85% right in sign). Trends between faces are barely tested. No measured case had a halogen, a precursor or a large ligand, or was on Mo or a compound.", "A random 75 early fragments were searched again, about three times as hard and from another seed. In rev-vdW-DF2 that found a state over 0.1 eV lower (3% of a mean formation energy) in 6 of them, by at most 0.8 eV. The larger ones among them had had about 50 to 65 starts on PET-MAD, where later ones have 112."], "first_starts_that_became_something_else_on_PET-MAD": {"CH2CHCHO*": 10, "CH2C(CH)O* + H*": 8, "CH2CH(C)O* + H*": 4, "cyclo[CH(CH)CH2O]*": 2, "others": 5}, "formation_energy_eV": {"reaction": "3 CH4(g) + H2O(g) → CH2CH(CH)O* + 5 H2(g)", "rev-vdW-DF2": 2.36, "r²SCAN+rVV10": 2.47, "optB88-vdW": 2.37, "RPBE": 3.98, "range": "1.62 eV, 58% of their mean size (0.11 eV without RPBE)", "signs": "agree"}, "in_rev-vdW-DF2": {"bonded": "C to 2 Ir; C to 1 Ir; O to 2 Ir", "bonds_to_the_slab_Å": {"C1–Ir(s)": [2.02, 2.12], "C5–Ir(s)": [2.13], "O8–Ir(s)": [2.04, 2.12]}, "own_bonds_Å": {"C1–H2": 1.1, "C1–C3": 1.52, "C3–H4": 1.11, "C3–C5": 1.52, "C5–H6": 1.1, "C5–H7": 1.1, "C3–O8": 1.48}, "bader_charge_e": -0.69, "bader_charges_e": {"C1": -0.26, "H2": 0.06, "C3": 0.41, "H4": 0.04, "C5": -0.13, "H6": 0.04, "H7": 0.03, "O8": -0.86}, "work_function_eV": {"clean": 5.81, "with_it": 5.24}, "d_band_centre_of_the_bonded_atoms_when_clean_eV": -2.02, "largest_move_of_a_slab_atom_Å": 0.26, "wavenumbers_cm-1": "164 222 299 384 424 452 540 562 688 710 765 793 882 1003 1058 1094 1152 1226 1253 1379 2896 2943 2997 3011", "poses_and_their_eV_above_it_on_the_structures_mesh": [["C to 2 Ir; C to 1 Ir; O to 2 Ir", 0.0], ["C to 2 Ir; C to 1 Ir; O to 1 Ir", 0.04]], "structure_Å": "C1 0.00 0.00 1.66; H2 0.87 -0.07 2.33; C3 -1.34 0.34 2.30; H4 -1.23 0.61 3.37; C5 -2.44 -0.68 2.11; H6 -2.15 -1.63 2.60; H7 -3.38 -0.33 2.56; O8 -1.62 1.61 1.60; Ir(s) -0.07 -1.20 0.03; Ir(s) -0.01 1.57 0.23; Ir(s) -2.83 -1.15 0.07; Ir(s) -2.95 1.59 0.05"}, "run_times": ["a search for a fragment's poses with the learned potential PET-MAD (88 atoms): 731 s on 16 vCPUs (Intel Xeon).", "relaxations with a learned potential, and not DFT (88 atoms): 31 s on one shared H100.", "rev-vdW-DF2 relaxation of a slab, 3 runs (80 to 88 atoms): 58 to 352 s each on 16 vCPUs (AMD EPYC, Intel Xeon).", "rev-vdW-DF2 single point on a slab, with a search for lower electronic states, 4 runs (80 to 88 atoms): 29 to 765 s each on 16 vCPUs (AMD EPYC, Intel Xeon).", "r²SCAN+rVV10 single point on a slab, with a search for lower electronic states, 2 runs (80 to 88 atoms): 193 to 584 s each on 16 vCPUs (AMD EPYC, Intel Xeon).", "optB88-vdW single point on a slab, with a search for lower electronic states, 2 runs (80 to 88 atoms): 49 to 77 s each on 16 vCPUs (AMD EPYC, Intel Xeon).", "RPBE single point on a slab, with a search for lower electronic states, 2 runs (80 to 88 atoms): 56 to 64 s each on 16 vCPUs (AMD EPYC).", "rev-vdW-DF2 force constants of an adsorbate by finite differences in the DFT code, 2 runs (88 atoms): 606 to 1,943 s each on 16 vCPUs (Intel Xeon)."]}